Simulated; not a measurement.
{"formula": "La3NSe2", "space_group": "C2/c", "property": "electric field gradients and quadrupole couplings", "method": {"name": "r²SCAN+rVV10", "program": "dft", "known_error": "In our tests on 74 crystals, 83 quadrupole couplings of various elements lay typically 10% from the measured ones, and within 25% four times in five, though small ones can be far off."}, "notes": ["The gradients are for atoms at rest. Vzz is the tensor's principal value of largest size. A coupling is the size of eQVzz/h, for the isotope's tabulated quadrupole moment Q (Stone, IAEA, INDC(NDS)-0833, 2021). A site's number counts its element's sites in the structure's order.", "The remaining notes are on the crystal's structure and ground state.", "The crystal's structure is within 0.1 Å of space group Immm."], "caution": "Some of these results are doubtful; see the notes after them.", "values": {"sites": {"La1": {"Vzz_1e21_V_per_m2": -3.7, "asymmetry": 0.52, "isotope": "139La", "quadrupole_coupling_size_MHz": 18.4, "highest_NQR_line_MHz": 3.84}, "La2": {"Vzz_1e21_V_per_m2": -2.87, "asymmetry": 0.4, "isotope": "139La", "quadrupole_coupling_size_MHz": 14.3, "highest_NQR_line_MHz": 3.01}, "N": {"Vzz_1e21_V_per_m2": 3.18, "asymmetry": 0.08, "Vzz_axis": "along b", "isotope": "14N", "quadrupole_coupling_size_MHz": 1.57, "highest_NQR_line_MHz": 1.21}, "Se": {"Vzz_1e21_V_per_m2": 1.5, "asymmetry": 0.53}}}, "structure": {"cell": {"a": 13.361, "b": 5.893, "c": 7.866, "beta": 107.12}, "sites": [["La", "4e", 0, 0.0008, 0.25], ["La", "8f", 0.1344, 0.5, 0.5673], ["N", "4e", 0, 0.4986, 0.25], ["Se", "8f", 0.1782, 0, 0.0892]], "relaxed_in": "r²SCAN+rVV10", "starting_structure": "a calculated one from the Alexandria database"}, "ground_state": {"method": "r²SCAN+rVV10", "program": "dft", "energy_above_hull_meV_per_atom": 77, "magnetic_order": "none"}, "notes_on_the_results": {"notes": ["By Löwdin's projections, N's p orbital along the axis of Vzz holds 1.31 electrons, and the two across it 1.40 each on average. These counts move charge from anions to cations, so they compare only between sites with like neighbours, and to about 0.03 electron. In our tests an imbalance of under 0.2 electron followed the gradient poorly.", "At La1, La2 and Se, a coarser mesh of k-points may change the gradient by up to a quarter, or by 0.04 × 10²¹ V/m² where it is small."]}, "run_times": {"this_property": ["r²SCAN+rVV10 single point with electric field gradients, 2 runs (12 atoms): 15 s (300 k-points) and 27 s (672 k-points) on 16 vCPUs (AMD EPYC).", "r²SCAN+rVV10 single point (12 atoms, 300 k-points): 25 s on 16 vCPUs (AMD EPYC).", "Together these used 18 vCPU-minutes."]}}